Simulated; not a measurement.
{"formula": "Li4InSbO6", "space_group": "C2", "property": "orbital make-up of the electronic states", "method": {"name": "r²SCAN, with Löwdin's projections of the states", "program": "our DFT code", "known_error": "In our tests on 61 crystals, our DFT code and VASP agreed within 0.05 eV on a centre and 1 point on a share nine times in ten, but another choice of orbitals often changes a share by 10 to 60% of itself, and typically moves a centre by 0.1 eV, or by 0.3 for an early metal's d and 0.7 for a metal's p."}, "notes": ["Our DFT code projects the states on free atoms' orbitals, made orthogonal by Löwdin's method, and our own script averages over energy, so counts and shares are approximate.", "A shell's centre is the mean energy of the middle 80% of its filled states, over all its element's atoms, and its marks are the means around their 10% and 90% points. Its count includes its share of the bonds, so a formally empty shell has one too.", "What a shell has below the lowest energy that is counted, as in the 2s bands of N, O and F, is left out, so its count can be short.", "Energies are from the valence-band top, and states are counted down to −12 eV, or −17 for In 5s and Sb 5s. A shell may have gaps between its marks, so its centre is a mean and needn't be a level. Weight in a distant band can pull a mark far out, and the centre too.", "The shares of the highest filled and the lowest empty state are means over any states that are degenerate with them. Those within 0.3 eV can differ, since a flatter band nearby can outweigh that state.", "These states are calculated without spin–orbit coupling, which would split In 5p and Sb 5p.", "The remaining notes are on the crystal's structure and ground state.", "The gap in r²SCAN is typically 20 to 30% too narrow, by our tests."], "caution": "Some of these results are doubtful; see the notes after them.", "structure": {"cell": {"a": 5.321, "b": 9.222, "c": 5.211, "beta": 109.87}, "sites": [["Li", "2a", 0, 0, 0], ["Li", "2a", 0, 0.3188, 0], ["Li", "2a", 0, 0.6411, 0], ["Li", "2b", 0, 0.155, 0.5], ["In", "2b", 0, 0.8214, 0.5], ["Sb", "2b", 0, 0.4877, 0.5], ["O", "4c", 0.2311, 0.4871, 0.2689], ["O", "4c", 0.2274, 0.6432, 0.7382], ["O", "4c", 0.2345, 0.3362, 0.7363]], "relaxed_in": "r²SCAN", "starting_structure": "a calculated one from the Open Quantum Materials Database"}, "values": {"filled_shells": {"In 5s": {"electrons_per_atom": 0.6, "centre_eV": -4.59, "lower_mark_eV": -6.6, "upper_mark_eV": -3.8}, "In 5p": {"electrons_per_atom": 0.7, "centre_eV": -2.91, "lower_mark_eV": -4.4, "upper_mark_eV": -1.4}, "Sb 5s": {"electrons_per_atom": 0.7, "centre_eV": -7.11, "lower_mark_eV": -7.3, "upper_mark_eV": -7.0}, "Sb 5p": {"electrons_per_atom": 1.1, "centre_eV": -3.97, "lower_mark_eV": -4.5, "upper_mark_eV": -2.8}, "O 2p": {"electrons_per_atom": 5.1, "centre_eV": -1.8, "lower_mark_eV": -4.4, "upper_mark_eV": -0.3}}, "shares_within_0.3_eV_of_the_valence_band_top_percent": {"O 2p": 97, "the rest": 3}, "shares_within_0.3_eV_of_the_conduction_band_bottom_percent": {"O 2p": 23, "Sb 5s": 13, "In 5s": 10, "the rest": 55}, "shares_of_the_highest_filled_state_percent": {"O 2p": 97, "the rest": 3}, "shares_of_the_lowest_empty_state_percent": {"O 2p": 19, "Sb 5s": 12, "In 5s": 9, "the rest": 59}}, "ground_state": {"method": "r²SCAN", "program": "our DFT code", "energy_above_hull_meV_per_atom": 0, "magnetic_order": "none"}, "notes_on_the_results": {"notes": ["The rest of the states lies in shells that aren't named, such as most elements' outer s, or in no orbital, as between the atoms. At the conduction-band bottom it is so large that the named shells are a poor description. Most metals' empty p shells aren't projected on, so their neighbours' counts and shares take in part of that weight."]}, "run_times": {"this_property": ["Our DFT code, r²SCAN single point with density of states (12 atoms, 180 k-points, 2,028-point k-mesh for the density of states): 54 s on 16 vCPUs (Intel Xeon)."]}}